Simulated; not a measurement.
{"formula": "Nb2VCo3", "space_group": "P6_3/mmc", "property": "electric field gradients and quadrupole couplings", "method": {"name": "r²SCAN", "program": "dft", "known_error": "In our tests on 74 crystals, none a known magnet or with a U, 83 quadrupole couplings lay typically 10% from the measured ones, but small ones can be far off, and in four salts with nearly degenerate d orbitals Fe's Mössbauer splittings were mostly 1.6 to 3 times too large."}, "notes": ["The gradients are for atoms at rest. Vzz is the tensor's principal value of largest size. A coupling is the size of eQVzz/h, for the isotope's tabulated quadrupole moment Q (Stone, IAEA, INDC(NDS)-0833, 2021).", "The remaining notes are on the crystal's structure and ground state.", "r²SCAN puts the magnetic metals Cr, Fe and Co too low in energy beside many of their compounds, so one that has been made can seem unstable, most of all where that element is among its competing phases.", "r²SCAN can give a metal moments that are too large, or that the real one lacks, and can choose the wrong order."], "caution": "Some of these results are doubtful; see the notes after them.", "structure": {"cell": {"a": 4.898, "c": 7.65}, "sites": [["Nb", "4f", "1/3", "2/3", 0.0634], ["V", "2a", 0, 0, 0], ["Co", "6h", 0.8283, 0.6566, 0.25]], "relaxed_in": "r²SCAN", "starting_structure": "a calculated one from the Open Quantum Materials Database"}, "values": {"sites": {"Nb": {"Vzz_1e21_V_per_m2": 1.54, "asymmetry": 0.49, "Vzz_axis": "at right angles to c", "isotope": "93Nb", "quadrupole_coupling_size_MHz": 11.9, "highest_NQR_line_MHz": 1.95}, "V": {"Vzz_1e21_V_per_m2": -2.56, "asymmetry": 0.38, "isotope": "51V", "quadrupole_coupling_size_MHz": 3.22, "highest_NQR_line_MHz": 0.679}, "Co": {"Vzz_1e21_V_per_m2": 1.82, "asymmetry": 0.54, "isotope": "59Co", "quadrupole_coupling_size_MHz": 18.5, "highest_NQR_line_MHz": 3.83}}}, "ground_state": {"method": "r²SCAN", "program": "dft", "energy_above_hull_meV_per_atom": 15, "magnetic_order": "ferrimagnetic"}, "notes_on_the_results": {"notes": ["By Löwdin's projections, Nb's d orbitals hold 4.42 electrons, and dxy + dx²−y² − (dxz + dyz)/2 − dz² is +0.01, with z along the axis of Vzz. These counts move charge from anions to cations, so they compare only between sites with like neighbours, and to about 0.03 electron. A positive imbalance makes Vzz more positive, but uneven p orbitals, which aren't counted, often outweigh it.", "At V and Co, a coarser mesh of k-points may change the gradient by up to a quarter, or by 0.04 × 10²¹ V/m² where it is small.", "The gradients are those of the magnetic state, whose order, uneven filling of the orbitals or slight distortion can give a site a gradient or an asymmetry that the structure's symmetry forbids. Where it makes a site's atoms differ, the largest is given. Vzz runs from −1.54 to +1.82 at Co. An NQR line leaves out the hyperfine field of that order, which would split it.", "The remaining notes are on the crystal's structure and ground state.", "In its magnetic order, a distortion strains the crystal by up to 1.6%, which is averaged out in the structure that is given."]}, "run_times": {"this_property": ["r²SCAN single point with electric field gradients, 2 runs (12 atoms, spin-polarised): 58 s (600 k-points) and 1.9 min (1,296 k-points) on 16 vCPUs (AMD EPYC).", "r²SCAN single point (12 atoms, 600 k-points, spin-polarised): 63 s on 16 vCPUs (AMD EPYC).", "Together these used 63 vCPU-minutes."]}}